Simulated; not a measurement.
{"formula": "Ag2InAlO4", "space_group": "P-3m1", "property": "point defect", "of": {"defect": "Mn on In's site"}, "method": {"name": "r²SCAN supercell at one k-point, searched from several starting structures in PBEsol, corrected for its size, and set against HSE06's band edges", "program": "VASP 6.6.1, with our DFT code for the band edges and the permittivity, and pydefect 0.10.1 for the correction", "known_error": "Twenty-nine levels of Ti to Cu, nearly all in tetrahedral semiconductors, were 0.2 eV from measured ones on average, but both in gaps of over 3.5 eV were 0.8 too high; formation energies were 0.5 eV off for Schottky and Frenkel pairs, nearly all in halides, and a like calculation of neutral oxygen vacancies was 0.8 eV off."}, "notes": ["Charges from +4 to 0 were calculated, in a supercell of 96 atoms whose images lie 10.6 Å apart. There, at one mean-value k-point, away from Γ, VASP relaxed 27 defect structures with PBEsol, and then, with r²SCAN, the best at each charge that the defect held. A relaxation stops, often at its first step in the second functional, once it is predicted to gain under 4 meV more in the first or 8 meV in the second, and that gain is counted. One that runs out of steps may have up to 50 meV left. The size correction (after Kumagai and Oba) uses a static permittivity of 7.8 to 10.8 by axis.", "Where Mn has a partly filled d or f shell, its levels are less sure, since r²SCAN misplaces such a shell.", "Only the nearest neighbours are listed, so longer bonds may be left out.", "The remaining notes are on the crystal's structure and ground state.", "r²SCAN puts Cu's and Ag's filled d levels too high, so such a compound's gap is typically 0.8 to 1.5 eV too narrow, and can close."], "caution": "Some of these results are doubtful; see the notes after them.", "values": {"stable_charges": null, "transition_levels": null, "formation_energy_with_fermi_level_at_valence_band_top_eV": null, "formation_energy_with_fermi_level_in_mid_gap_eV": null}, "structure": {"cell": {"a": 3.071, "c": 12.557}, "sites": [["Ag", "2d", "1/3", "2/3", 0.2604], ["In", "1a", 0, 0, 0], ["Al", "1b", 0, 0, 0.5], ["O", "2d", "1/3", "2/3", 0.094], ["O", "2d", "1/3", "2/3", 0.4279]], "relaxed_in": "r²SCAN", "starting_structure": "a calculated one from the Open Quantum Materials Database"}, "ground_state": {"method": "r²SCAN", "program": "our DFT code", "energy_above_hull_meV_per_atom": 96, "magnetic_order": "none"}, "notes_on_the_results": {"notes": ["The band edges are HSE06's, by our DFT code, 2.0 eV apart. Aligned by the mean electrostatic potential, HSE06's valence-band top lies 0.69 eV below r²SCAN's, and its conduction-band bottom 0.20 eV above r²SCAN's, whose gap is 1.15 eV with the supercell's settings. Unless it is said below, a deep level stays put while those edges move, so its depth changes by that edge's shift.", "The defect's levels aren't settled, since at a charge of +4 a run didn't finish or didn't settle.", "The study goes on without counting those runs of the defect, so none of the numbers below is settled. That leaves no calculated state at a charge of +4, though one there may be stable. It may lie far lower, so any formation energy below may be far too high, and any charge beyond those that were calculated is a guess. As the Fermi level rises through the gap, the defect's charge goes from +1 to 0. (+1/0) isn't settled: at a charge of 0, a further electron may well be held like the one before it, but this method can't show by how much. It isn't known whether the defect can turn negative.", "At a charge of +1, with three unpaired electrons and 95% of the atoms' spin on one Mn, it has 6 O at 1.91 Å, where In had 6 O at 2.13 Å.", "Formation energy, not settled: −0.99 eV with the Fermi level in mid-gap (−2.01 eV at the valence-band top and −0.03 eV or less at the conduction-band bottom), with chemical potentials, counted from the elements at 0 K, of −4.73 eV for Mn and −3.59 eV for In, in equilibrium with elemental Ag, solid AgInO₂ from the Materials Project, solid In₂O₃ from the Materials Project and solid Mn₂In₂O₇ from the Materials Project. By these energies the crystal can't form from O₂ at 1000 K and 1 bar (−1.10 eV for O), so, of the growths that its competing phases allow, the one that needs the least of that gas is taken, whether or not it is the best. Where the energy is below zero, the defect would form until it had moved the Fermi level. These energies put the crystal 96 meV per atom above its competing phases of other formulas, so it is taken as level with them, which narrows the chemical potentials' range or fixes them.", "These further numbers aren't settled. By r²SCAN's own states, at +2, +1 and 0, (+1/0) lies 1.99 eV inside the conduction band."]}, "run_times": {"this_property": ["Our DFT code, r²SCAN single point (8 atoms, 144 k-points): 8 s on 4 vCPUs (Intel Xeon).", "Our DFT code, HSE06 single point with band energies (8 atoms, 225 k-points, bands at 2 k-points): 27 s on 16 vCPUs (AMD EPYC).", "Our DFT code, r²SCAN single point with band energies (8 atoms, 225 k-points, bands at 4 k-points): 9 s on 4 vCPUs (Intel Xeon).", "Our DFT code, r²SCAN DFPT Γ-point phonons, permittivity and Born charges with their ground state (8 atoms, 225 k-points, further k-points of its own for the field's response): 31 s on 16 vCPUs (AMD EPYC).", "pydefect, finite-size charge corrections, 24 runs: 2 to 3 s each on 4 vCPUs (AMD EPYC), summing to 64 s.", "Its runs, timed or not, include those on the perfect crystal, and any on an element, but not those behind its hull of competing phases."]}}